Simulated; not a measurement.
{"title": "A matched pair for the selective deposition of Ru: Ru(dmbd)(CO)₃, with aniline as the inhibitor, on TiN(100) and on Si₃N₄", "precursor": "Ru(dmbd)(CO)₃ [tricarbonyl(2,3-dimethylbutadiene)ruthenium]", "inhibitor": "aniline", "co-reactant": "H₂ [hydrogen]", "series": ["Selective deposition: each precursor, after aniline, on two surfaces. The first is bare TiN(100), and the second is amorphous Si₃N₄ with 4.3 NH₂ and 4.3 NH per nm²", "Selective deposition: Ru(dmbd)(CO)₃ [tricarbonyl(2,3-dimethylbutadiene)ruthenium], after each inhibitor, on two surfaces. The first is bare TiN(100), and the second is amorphous Si₃N₄ with 4.3 NH₂ and 4.3 NH per nm²"], "method": "Plane-wave PAW DFT, on periodic slabs. Learned potentials quenched any glass and proposed the poses and paths, and r²SCAN+rVV10 refined the lowest, so it gives the structures, bond lengths and charges. The other functionals' energies are single points on those structures, with hybrids only where the slab has a gap. A lower pose or path may exist, and only a few sorts of first reaction were searched. On a layer those were up to three sorts at what is left of the surface, and one attack on the inhibitor.", "known_errors": "Such calculations failed our test of whether they predict a measured selectivity. A kinetic rule, which we fixed beforehand, turned their energies into a call of growth on one surface, on the other, or with no selectivity. It was right for 22 of 50 published cases (44%), where always saying “no selectivity” is right for 25. Of the 25 selective cases it got 6 and had 3 backwards, and it called 9 of the other 25 selective. Where all the functionals agreed it was right for 19 of 38. On 24 further cases it got 11, as does that same guess. This tests the slabs, the energies and that rule together, and says nothing of any one energy's accuracy. The simpler comparisons of rates that are given here weren't tested themselves, and neither they nor the methods' agreement should be read as a forecast of whether or where a film grows. Each surface is one small, ideal patch, which is taken to stay as it is. A rate is that of the most reactive site that was found, however scarce, so a face with few such sites can seem as reactive as one with many. Steps, grain boundaries, dirt, later reactions, the precursor's decomposition in the gas and the growth of nuclei are left out, so a ratio of first steps' rates isn't a film's selectivity. This method's transition states missed our check against measurements: r²SCAN+rVV10 put 18 of 19, mostly of small molecules on silicon and metals, lower against the gas than experiments do, and was off by 0.38 eV on average (76% of their mean size, or 3.7 decades in a rate at 250 °C), and rev-vdW-DF2 by 0.30 eV (59%). A second check judged r²SCAN+rVV10's mean errors by pass marks that we fixed beforehand. Its measurements are mostly of small molecules, and its desorptions mostly of weakly bound ones, near 200 K. The 55 free-energy barriers to desorption from metals were 22% off, mostly too high, which passes, but is no better than guessing one value for all (rev-vdW-DF2 was 30% off, mostly too low, and misses). Without Au and Ag r²SCAN+rVV10's error is 32%, which would miss. The 31 on bare oxides and graphite were 18% off, which passes (rev-vdW-DF2 was 29% off, and misses). The 20 prefactors of desorption were 1.5 decades off, mostly too high, which only just passes, but is no better than guessing one value for all. The 16 free-energy barriers to a first reaction on metals were 26% off, mostly too low, which misses (rev-vdW-DF2 was 26% off, mostly too low, and misses). The 14 free-energy barriers to a layer's decomposition on metals were 51% off, mostly too high, which misses, and is no better than guessing one value for all (rev-vdW-DF2 was 50% off, and misses). The worst was four times too high, in a perfect layer that left its fragments no free site, and 3 more layers gave no value. The 10 chances that a precursor reacts at a collision were 4.2 decades off, too high in 8, which misses, and is no better than guessing one value for all (rev-vdW-DF2 was 4.0 decades off, too high in 8, and misses). About half of those references are our estimates from the dose that saturates a face, whereas the calculation is for its best site. The 12 chances that H₂ or CH₄ reacts at a collision with a metal were 1.6 decades off, too high in 12, which passes (rev-vdW-DF2 was 1.0 decades off, too high in 10, and passes). The 43 full layers' densities were 27% off, which misses. On metals the outcome was right for 42 of 43 molecules that react on heating, and 18 of 27 that leave whole, which misses. Another 5 of its slowest cases hadn't ended. No rate was checked for a precursor of Mo, Ru or Hf, on a native oxide, or for any precursor on a layer. The Si₃N₄ slab isn't in its lowest form. The values here count from the slab as it was prepared, unless they say otherwise.", "definitions": "Energies are electronic ones, in eV, with no zero-point term. A binding energy, a top and a reaction energy count from the surface and the molecule apart, and are negative where they lie lower. A reaction's top is its highest saddle, or what stands in for one, and its products may lie higher still. Its barrier is that top above the whole molecule's bound state, as it's given. No barrier was searched between that state and the gas or a path's start, so the desorption barrier is taken as the binding's size. A reaction's values are those of the site where its path was followed, and its product may lie lower at another. A table of the fastest reaction's rates takes each method's own fastest at each temperature. But on a layer each reaction's way in from the gas was followed too, and gives the top where it's the harder step. A layer's loss counts from the intact layer, with any co-reactant apart. It's that of one of the better-held molecules, so a weaker one may go sooner, and the last ones later. A method that has no value for it is given r²SCAN+rVV10's in the fates. Those and the uptakes are a freshly dosed layer's, before any co-reactant. A star marks what is bound to the surface, and ·H a molecule or ligand that has taken up a hydrogen.", "rates": {"about": "Rates are by transition-state theory, from each named method's energies on r²SCAN+rVV10's structures, with a value for each temperature. The spread is the range of the methods' logarithms. rev-vdW-DF2 and optB88-vdW are close kin, so their agreement shows little. Gases are ideal, with their translation, rigid rotation, symmetry number and spin. Calculated vibrations are r²SCAN+rVV10's harmonic ones, of the whole molecule and of the surface's light atoms that it engages. A small imaginary one counts as real, and any under 50 cm⁻¹ is raised to that. Estimated vibrations come from a rule of ours, which turns a gas's rigid motions into soft vibrations and is fitted to calculated ones, so their prefactors are only typical ones. On 919 calculated states, most of them outside that fit, it misses the free energy's thermal part by 12% on average (about 13-fold in a rate at 280 °C), and by far more with bulky ligands, so it's shifted to match a like calculated state where there is one. For a bulky precursor that is bonded or reacting on an insulator's layer, that shift instead comes from fits of ours to how tightly its structure is held, made on about 4,000 calculated states. With each face left out in turn, they miss those states' thermal part by 5% on average (about threefold in a rate at 250 °C). They're less sure in the most crowded states, and at a top that is no saddle. On a conductor's layer the same fits are used, and are less sure, since they were made on insulators. They're corrected there by half of their mean miss on the clean face, for that precursor or else for others. Every site is taken to cover 0.2 nm², to match the calculated one, to ignore its neighbours and to trap each molecule that strikes it while it's empty. Desorption follows from that by detailed balance. “At once” marks a constant over kT/h, about 10¹³ s⁻¹, where this theory fails and no spread is given. A reaction's rate is how fast an unreacted site is converted for good, if that were its only reaction. A product can fall back until its by-product leaves, or until a further step uses it up, which is assumed to take a second. Only the time that a site spends unreacted is counted, so a rate can exceed that step's. A layer's group that leaves as a molecule counts as lost only once it's in the gas. An H atom that splits off an arriving molecule on a metal is assumed not to return. The rate includes the wait for a molecule, so it can't exceed the collisions, and methods that all reach that limit may still differ on the barrier. Tunnelling, other conformers and a weakly bound molecule's free gliding are left out, so the spread isn't the whole error. These are single steps on an ideal face, and not rates of growth.", "celsius": [150, 250, 350], "pressures_Pa": {"precursor": 10, "inhibitor": 100, "co-reactant": 100}}, "surfaces": {"TiN(100)": {"is": "bare TiN(100)", "work_function_eV": {"r²SCAN+rVV10": 2.79}}, "Si₃N₄": {"is": "amorphous Si₃N₄ with 4.3 NH₂ and 4.3 NH per nm²", "note": "This is one patch of 1.2 nm² of one glass, whose sites differ from each other and from other patches'. Its top has tetrahedra that share an edge, which may be unusually reactive.", "slab's_band_edges_from_the_vacuum_eV": {"r²SCAN+rVV10": {"highest_filled": -4.53, "lowest_empty": -0.76}, "HSE06-D3(BJ)": {"highest_filled": -5.15, "lowest_empty": -0.75}}}}, "precursor_on_the_clean_surfaces": {"TiN(100)": {"cell": "1.16 nm², 104 atoms before the gas, 3×3 k-points and 540 eV", "whole_molecule": {"held_by": "3 bonds between its O and the face's Ti and 4 bonds between its C and the face's Ti", "shortest_distances_Å": {"its O to the face's Ti": 2.14, "its C to the face's Ti": 2.27}, "its_most_stretched_bond": "C–O, by 6%", "bader_charge_of_the_bound_molecule_e": -1.29, "binding_energy_eV": {"r²SCAN+rVV10": -1.79, "rev-vdW-DF2": -1.26, "optB88-vdW": -1.52, "spread": "0.53 eV (30%)"}, "vibrations": "calculated", "desorption": {"log10_prefactor_per_second_at_250_C": 20.4, "log10_rate_constant_per_second": {"r²SCAN+rVV10": [-0.4, 6.3], "rev-vdW-DF2": [5.9, 8.7, 10.6], "optB88-vdW": [2.8, 6.2, 8.5]}}}, "fastest_reaction_by_r²SCAN+rVV10_at_250_C": {"equation": "Ru(dmbd)(CO)₃ → Ru(CO)₃* + dmbd*", "doubts": ["Some of these results are doubtful; see the notes after them."], "sort": "scission of its Ru–dmbd bond", "lengths_at_its_top_Å": {"Ru–C, parting": 4.35}, "bader_charge_of_the_gas's_atoms_at_its_end_e": -1.04, "vibrations": "calculated and estimated", "log10_prefactor_per_second_at_250_C": 13.1, "notes_on_the_results": {"doubts": ["A constrained structure stands in for its transition state, so its rate is rough.", "On its path the molecule comes near its periodic image, so the values include that contact."]}}, "other_reactions": [{"equation": "Ru(dmbd)(CO)₃ → RuC₉H₁₀O₃*, with new covalent bonds", "notes_on_the_results": {"doubts": ["At 250 °C its product mostly falls back."]}}, {"equation": "Ru(dmbd)(CO)₃ → Ru(dmbd)(CO)₂* + CO*", "doubts": ["Some of these results are doubtful; see the notes after them."], "notes_on_the_results": {"doubts": ["At 250 °C its product mostly falls back.", "Its reaction energy is that of a lower form of the product, to which no way was calculated."]}}]}, "Si₃N₄": {"cell": "1.16 nm², 105 atoms before the gas, 1×1 k-points and 540 eV", "doubts": ["Some of these results are doubtful; see the notes after them."], "whole_molecule": {"held_by": "no bond or hydrogen bond, going by distances", "shortest_distances_Å": {"its C to the face's H": 2.4}, "bader_charge_of_the_bound_molecule_e": -0.02, "binding_energy_eV": {"r²SCAN+rVV10": -0.78, "rev-vdW-DF2": -0.67, "optB88-vdW": -0.92, "HSE06-D3(BJ)": -0.88, "ωB97M-V": -0.84, "spread": "0.25 eV (32%)"}, "vibrations": "calculated", "desorption": {"log10_prefactor_per_second_at_250_C": 17.9, "log10_rate_constant_per_second": {"r²SCAN+rVV10": [9.8, 11.4, 12.4], "rev-vdW-DF2": [11.2, 12.5, "at once"], "optB88-vdW": [8.2, 10.1, 11.3], "HSE06-D3(BJ)": [8.6, 11.6], "ωB97M-V": [9.1, 10.8, 11.9]}}}, "fastest_reaction_by_r²SCAN+rVV10_at_250_C": {"equation": "Ru(dmbd)(CO)₃ → Ru(dmbd)(CO)₂* + CO", "sort": "loss of its CO to the gas", "lengths_at_its_top_Å": {"Ru–C, parting": 1.86, "Ru–N, forming": 2.95}, "reaction_energy_with_the_by_product_in_the_gas_eV": {"r²SCAN+rVV10": 0.2, "rev-vdW-DF2": 0.27, "optB88-vdW": 0.02, "HSE06-D3(BJ)": 0.03, "ωB97M-V": -0.07, "spread": "0.34 eV (170%)"}, "desorption_barrier_of_the_by_product_eV": {"r²SCAN+rVV10": 0.16, "rev-vdW-DF2": 0.13, "optB88-vdW": 0.21, "HSE06-D3(BJ)": 0.18, "ωB97M-V": 0.16, "spread": "0.08 eV (50%)"}, "vibrations": "calculated", "log10_prefactor_per_second_at_250_C": 13.6}, "other_reactions": [{"equation": "Ru(dmbd)(CO)₃ → RuC₉H₁₀O₃(NH₂)*, with what it took from the face in brackets"}, {"equation": "N–H* + Ru(dmbd)(CO)₃ → N–Ru(CO)₃(dmbd·H)*", "notes_on_the_results": {"doubts": ["At 250 °C its product mostly falls back.", "A path with a saddle 0.88 eV lower was passed over, for its poorer product or its other stages."]}}], "notes_on_the_results": {"doubts": ["D3's coefficients for Ru switch near these structures, by a step of about 0.09 eV for each such atom, so HSE06-D3(BJ)'s values are less sure."]}}}, "inhibitor_on_the_clean_surfaces": {"TiN(100)": {"cell": "1.16 nm², 104 atoms before the gas, 3×3 k-points and 510 eV", "whole_molecule": {"held_by": "1 bond between its N and the face's Ti", "shortest_distances_Å": {"its N to the face's Ti": 2.37}, "bader_charge_of_the_bound_molecule_e": -0.05, "binding_energy_eV": {"r²SCAN+rVV10": -1.35, "rev-vdW-DF2": -1.16, "optB88-vdW": -1.31, "spread": "0.19 eV (14%)"}, "vibrations": "calculated", "desorption": {"log10_prefactor_per_second_at_250_C": 17.6, "log10_rate_constant_per_second": {"r²SCAN+rVV10": [2.8, 5.7, 7.6], "rev-vdW-DF2": [5.0, 7.5, 9.1], "optB88-vdW": [3.2, 6.0, 7.9], "spread": [2.2, 1.8, 1.5]}}}, "fastest_reaction_by_r²SCAN+rVV10_at_250_C": {"equation": "aniline → NHPh* + H*, by N–H scission, with the H going to the face's N", "doubts": ["Some of these results are doubtful; see the notes after them."], "sort": "scission of its N–H bond at the face's N", "lengths_at_its_top_Å": {"N–H, parting": 1.37, "H–N, forming": 1.25}, "bader_charge_of_the_gas's_atoms_at_its_end_e": -0.31, "vibrations": "calculated and estimated", "log10_prefactor_per_second_at_250_C": 12.7, "notes_on_the_results": {"doubts": ["By r²SCAN+rVV10 at 250 °C its H could return within a second, so its rate holds only if that H is carried off."]}}, "other_reactions": [{"equation": "aniline → C₆H₆N* + H*, by C–H scission, on the face's metal atoms", "doubts": ["Some of these results are doubtful; see the notes after them."], "notes_on_the_results": {"doubts": ["Its reaction energy is that of a lower form of the product, to which no way was calculated."]}}, {"equation": "aniline → C₆H₆N* + H*, by C–H scission, with the H going to the face's N", "notes_on_the_results": {"doubts": ["At 250 °C its product mostly falls back."]}}]}, "Si₃N₄": {"cell": "1.16 nm², 105 atoms before the gas, 1×1 k-points and 510 eV", "whole_molecule": {"held_by": "1 hydrogen bond between its H and the face's N", "shortest_distances_Å": {"its H to the face's N": 2.11}, "bader_charge_of_the_bound_molecule_e": -0.02, "binding_energy_eV": {"r²SCAN+rVV10": -0.89, "rev-vdW-DF2": -0.82, "optB88-vdW": -0.97, "HSE06-D3(BJ)": -0.98, "ωB97M-V": -0.91, "spread": "0.16 eV (18%)"}, "vibrations": "calculated", "desorption": {"log10_rate_constant_per_second": {"r²SCAN+rVV10": [7.8, 9.6, 10.8], "rev-vdW-DF2": [8.7, 10.3, 11.4], "optB88-vdW": [6.8, 10.1], "HSE06-D3(BJ)": [6.8, 10.1], "ωB97M-V": [7.6, 9.4, 10.7]}}}, "fastest_reaction_by_r²SCAN+rVV10_at_250_C": {"equation": "aniline → NHPh* + H*, by N–H scission, opening one of the face's Si–N bonds", "sort": "scission of its N–H bond", "lengths_at_its_top_Å": {"N–H, parting": 1.36, "N–Si, parting": 1.89, "H–N, forming": 1.26, "N–Si, forming": 2.05}, "bader_charge_of_the_gas's_atoms_at_its_end_e": -0.46, "vibrations": "calculated", "log10_prefactor_per_second_at_250_C": 11.9}, "other_reactions": [{"equation": "NH₂* + aniline → NHPh* + NH₃", "r²SCAN+rVV10": {"reaction_energy_with_the_by_product_in_the_gas_eV": -0.27}}]}}, "inhibitor_layers": {"TiN(100)": {"form": "a layer of C₆H₆N from aniline, held by N–Ti bonds (aniline → C₆H₆N* + ½ H₂)", "doubts": ["Some of these results are doubtful; see the notes after them."], "molecules_in_the_cell": 8, "height_Å": 6.5, "bonds_to_the_face": {"N–Ti": {"for_each_molecule": 1.0, "mean_Å": 1.97}}, "share_of_the_face_hidden_from_above": 0.92, "widest_opening_from_above_Å": 0.9, "widest_opening_with_one_missing_Å": 2.0, "energy_of_adding_the_first_eV": {"r²SCAN+rVV10": -1.27, "rev-vdW-DF2": -0.99, "optB88-vdW": -1.19, "spread": "0.28 eV (22%)"}, "loss_by_H₂": {"equation": "C₆H₆N* + H₂ → aniline + H*", "note": "In r²SCAN+rVV10 its top is crossed far faster than this, and the rate is set by the escape of what leaves.", "reaction_energy_with_the_by_product_adsorbed_eV": {"r²SCAN+rVV10": -0.02, "rev-vdW-DF2": 0.06, "optB88-vdW": 0.09, "spread": "0.11 eV"}, "reaction_energy_with_the_by_product_in_the_gas_eV": {"r²SCAN+rVV10": 1.66, "rev-vdW-DF2": 1.6, "optB88-vdW": 1.86, "spread": "0.26 eV (16%)"}, "vibrations": "calculated", "log10_rate_per_molecule_per_second": {"r²SCAN+rVV10": [-11.3, -7.4, -4.8], "rev-vdW-DF2": [-10.7, -6.9], "optB88-vdW": [-13.8, -9.4, -6.5]}}, "notes_on_the_results": {"doubts": ["The program warned of the cell with 4 molecules (density in vacuum).", "The program warned of the cell with 5 molecules (density in vacuum).", "The program warned of the cell with 6 molecules (density in vacuum).", "The program warned of the cell with 7 molecules (density in vacuum).", "The program warned of the cell with 8 molecules (density in vacuum).", "The program warned of the cell with 9 molecules (density in vacuum).", "The program warned of the layer with a hole (density in vacuum)."]}}, "Si₃N₄": {"no_layer": "No layer was built, since by r²SCAN+rVV10 the whole molecule leaves within a second even at 100 °C, and no reaction that was found would leave a lasting product within an hour at 1 kPa and up to 400 °C."}}, "precursor_on_a_full_layer": {"TiN(100)": {"not_searched": ["The clean face's reaction Ru(dmbd)(CO)₃ → RuC₉H₁₀O₃*, with new covalent bonds wasn't searched here."], "whole_molecule": {"held_by": "no bond or hydrogen bond, going by distances", "shortest_distances_Å": {"its H to an inhibitor's C": 2.64}, "height_of_its_Ru_above_the_undisturbed_layer's_highest_heavy_atom_Å": 3.8, "bader_charge_of_the_bound_molecule_e": -0.01, "binding_energy_eV": {"r²SCAN+rVV10": -0.44, "rev-vdW-DF2": -0.37, "optB88-vdW": -0.58, "spread": "0.21 eV (48%)"}, "vibrations": "estimated", "desorption": {"log10_rate_constant_per_second": {"r²SCAN+rVV10": ["at once", "at once", "at once"], "rev-vdW-DF2": ["at once", "at once", "at once"], "optB88-vdW": ["at once", "at once"]}}}}}, "comparison": {"about": "These are calculated steps on ideal slabs, and no forecast of whether or where a film grows, even where the methods agree. A rule that we built on such steps called 22 of 50 published cases of selective deposition rightly (44%), where always saying “no selectivity” gets 25. What follows comes from the same states as the rates above. The precursor's uptake is how often an empty site gains it for at least a second. Where the bound molecule stays that long, every collision is assumed to count, less any that a calculated saddle before that state turns back. Otherwise it's the collisions times the chance of its likeliest reaction that leaves its central atom there. It has a range where a product can fall back or carry that atom off, or where the whole molecule, if it ignored its neighbours, would fill most sites but leaves within a second, as the further step that uses that state up takes a second or no time. Where r²SCAN+rVV10 has a by-product leave within that second, its calculated exit is the further step, and gives no range. By our own criterion the inhibitor stays where a lone molecule takes the layer's form within 100 s at 100 Pa, and then can't return to the gas within a second. A form that loses an H to a metal, or an acidic one to a bare metallic nitride's N or a metal's adsorbed O (whose hop to the metal is assumed), stays instead unless it's over 0.2 eV uphill in free energy, with that H adsorbed or gone as H₂ at 0.1 Pa, and always where we lack the H's energy. The layer is then taken to be complete, unless heat removes one of its molecules, or takes one over the top of a scission on a metal (other than a β hydrogen's), within a second, which may only thin it, and the precursor then has no rate. Nor has it where a form that wouldn't last crosses such a top, or loses one of two fragments other than H, sooner than it returns to the gas. Otherwise, where no form stays the surface is taken to be clean, though a few molecules may still break there, and where only another form does, whose layer wasn't calculated, the precursor has no rate. A layer is full by our own cut-off on what a further molecule gains, and a missing molecule's site is as it was before the inhibitor came. Further bonds, cross-links and reactions of a molecule's leftover ligands are left out, and only a few sorts of loss were searched. A form that has given off a by-product is assumed not to return, though on a hydroxylated oxide it might, by taking a neighbouring OH's proton.", "the_inhibitor's_fate": {"TiN(100)": {"note": "These leave out its decomposition, which has no calculated rate.", "r²SCAN+rVV10": ["stays unless it decomposes", "stays unless it decomposes", "stays unless it decomposes"], "rev-vdW-DF2": ["stays unless it decomposes", "stays unless it decomposes", "stays unless it decomposes"], "optB88-vdW": ["stays unless it decomposes", "stays unless it decomposes", "stays unless it decomposes"]}, "Si₃N₄": {"r²SCAN+rVV10": ["reacts too slowly to stay", "reacts too slowly to stay", "reacts too slowly to stay"], "rev-vdW-DF2": ["reacts too slowly to stay", "reacts too slowly to stay", "reacts too slowly to stay"], "optB88-vdW": ["reacts too slowly to stay", "reacts too slowly to stay", "reacts too slowly to stay"], "HSE06-D3(BJ)": ["reacts too slowly to stay", "reacts too slowly to stay", "reacts too slowly to stay"], "ωB97M-V": ["reacts too slowly to stay", "reacts too slowly to stay", "reacts too slowly to stay"]}}, "log10_of_the_precursor's_uptake_on_TiN(100)_over_that_on_Si₃N₄": {"without the inhibitor": {"rev-vdW-DF2": ["15.7 to 17.1", "12.1 to 13.4", "9.7 to 10.9"], "optB88-vdW": [14.2, 12.3, 10.6]}}, "at_250_C": {"the inhibitor": "By r²SCAN+rVV10, on TiN(100) the inhibitor stays unless it decomposes, and on Si₃N₄ it reacts too slowly to stay. On TiN(100) the layer's form lasts only if the H that it loses is carried off. On TiN(100) no rate is given for the layer's loss by heat.", "without the inhibitor": "By r²SCAN+rVV10, on TiN(100) the precursor is taken up by reacting (Ru(dmbd)(CO)₃ → Ru(CO)₃* + dmbd*), at very roughly 10^4 s⁻¹. On TiN(100) the top is no saddle, so the rate is rough. On Si₃N₄ the precursor is taken up by reacting (Ru(dmbd)(CO)₃ → Ru(dmbd)(CO)₂* + CO), at under 10^-10 s⁻¹. Its calculated uptake is at least tenfold faster on TiN(100) by all 3 methods."}}, "run_times": {"about": "Measured hours of all the calculations that this pair draws on, most of which other records share. A card is a GPU.", "programs": ["dft", "dft", "PET-MAD-S 1.6.0", "simple-dftd3 1.7"], "r²SCAN+rVV10": {"core_hours": 1583.06, "card_hours": 0.53}, "rev-vdW-DF2": {"core_hours": 153.94}, "optB88-vdW": {"core_hours": 159.71}, "HSE06-D3(BJ)": {"core_hours": 0.15, "card_hours": 0.12}, "ωB97M-V": {"core_hours": 0.4, "card_hours": 0.23}, "searches, and other runs": {"core_hours": 772.69, "card_hours": 0.25}}}